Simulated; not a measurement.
{"formula": "MgMnCo", "space_group": "P4mm", "property": "electric field gradients and quadrupole couplings", "method": {"name": "r²SCAN", "program": "dft", "known_error": "In our tests on 74 crystals, none a known magnet or with a U, 83 quadrupole couplings lay typically 10% from the measured ones, but small ones can be far off, and in four salts with nearly degenerate d orbitals Fe's Mössbauer splittings were mostly 1.6 to 3 times too large."}, "notes": ["The gradients are for atoms at rest. Vzz is the tensor's principal value of largest size. A coupling is the size of eQVzz/h, for the isotope's tabulated quadrupole moment Q (Stone, IAEA, INDC(NDS)-0833, 2021). A site's number counts its element's sites in the structure's order.", "The gradients are those of the magnetic state, whose order, uneven filling of the orbitals or slight distortion can give a site a gradient or an asymmetry that the structure's symmetry forbids. Where it makes a site's atoms differ, the largest is given. An NQR line leaves out the hyperfine field of that order, which would split it.", "The remaining notes are on the crystal's structure and ground state.", "r²SCAN puts the magnetic metals Cr, Fe and Co too low in energy beside many of their compounds, so one that has been made can seem unstable, most of all where that element is among its competing phases.", "r²SCAN can give a metal moments that are too large, or that the real one lacks, and can choose the wrong order.", "r²SCAN's large moments on Mn made several metals' volumes over 5% too large in our tests."], "caution": "Some of these results are doubtful; see the notes after them.", "values": {"sites": {"Mg1": {"Vzz_1e21_V_per_m2": 0.28, "asymmetry": 0.0, "isotope": "25Mg", "quadrupole_coupling_size_MHz": 1.34, "highest_NQR_line_MHz": 0.401}, "Mg2": {"Vzz_1e21_V_per_m2": -0.47, "asymmetry": 0.0, "isotope": "25Mg", "quadrupole_coupling_size_MHz": 2.26, "highest_NQR_line_MHz": 0.679}, "Mn1": {"Vzz_1e21_V_per_m2": 2.93, "asymmetry": 0.0, "isotope": "55Mn", "quadrupole_coupling_size_MHz": 23.4, "highest_NQR_line_MHz": 7.02}, "Mn2": {"Vzz_1e21_V_per_m2": -0.08, "asymmetry": 0.0, "isotope": "55Mn", "quadrupole_coupling_size_MHz": 0.622, "highest_NQR_line_MHz": 0.187}, "Co1": {"Vzz_1e21_V_per_m2": 0.27, "asymmetry": 0.0, "Vzz_axis": "along c (towards a neighbouring Co)", "isotope": "59Co", "quadrupole_coupling_size_MHz": 2.75, "highest_NQR_line_MHz": 0.59}, "Co2": {"Vzz_1e21_V_per_m2": 3.88, "asymmetry": 0.0, "Vzz_axis": "along c (towards a neighbouring Co)", "isotope": "59Co", "quadrupole_coupling_size_MHz": 39.4, "highest_NQR_line_MHz": 8.44}}}, "structure": {"cell": {"a": 2.992, "c": 9.814}, "sites": [["Mg", "1a", 0, 0, 0], ["Mg", "1b", 0.5, 0.5, 0.2385], ["Mn", "1a", 0, 0, 0.4356], ["Mn", "1a", 0, 0, 0.7123], ["Co", "1b", 0.5, 0.5, 0.5635], ["Co", "1b", 0.5, 0.5, 0.8429]], "relaxed_in": "r²SCAN", "starting_structure": "a calculated one from the Alexandria database"}, "ground_state": {"method": "r²SCAN", "program": "dft", "energy_above_hull_meV_per_atom": 120, "magnetic_order": "antiferromagnetic", "kind_of_order_is_decided_in_this_method": false}, "notes_on_the_results": {"notes": ["At Co1, a coarser mesh of k-points changes the gradient by 10%.", "By Löwdin's projections, Co1's d orbitals hold 7.88 electrons, and dxy + dx²−y² − (dxz + dyz)/2 − dz² is −0.02, with z along the axis of Vzz; Co2's d orbitals hold 8.02 electrons, and dxy + dx²−y² − (dxz + dyz)/2 − dz² is +0.04, with z along the axis of Vzz. These counts move charge from anions to cations, so they compare only between sites with like neighbours, and to about 0.03 electron. A positive imbalance makes Vzz more positive, but uneven p orbitals, which aren't counted, often outweigh it.", "At Mg1, Mg2, Mn1 and Mn2, a coarser mesh of k-points may change the gradient by up to a quarter, or by 0.04 × 10²¹ V/m² where it is small.", "The remaining notes are on the crystal's structure and ground state.", "The magnetic order is undecided, since the lowest states are too close to rank with confidence."]}, "run_times": {"this_property": ["r²SCAN single point with electric field gradients, 2 runs (12 atoms, spin-polarised): 29 s (576 k-points) and 48 s (1,156 k-points) on 16 vCPUs (AMD EPYC).", "r²SCAN single point (12 atoms, 576 k-points, spin-polarised): 61 s on 16 vCPUs (Intel Xeon).", "Together these used 37 vCPU-minutes."]}}